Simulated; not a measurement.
{"formula": "ZrBi3", "space_group": "Cmcm", "property": "electric field gradients and quadrupole couplings", "method": {"name": "r²SCAN+rVV10", "program": "dft", "known_error": "In our tests on 74 crystals, 83 quadrupole couplings of various elements lay typically 10% from the measured ones, and within 25% four times in five, though small ones can be far off."}, "notes": ["The gradients are for atoms at rest. Vzz is the tensor's principal value of largest size. A coupling is the size of eQVzz/h, for the isotope's tabulated quadrupole moment Q (Stone, IAEA, INDC(NDS)-0833, 2021, and for Bi arXiv:2503.19488). A site's number counts its element's sites in the structure's order. The gradients are calculated with harder PAW data than usual, which can change the gradients at elements other than Bi by about a tenth.", "Spin–orbit coupling is left out, which can move the gradients at and beside Bi. In our tests it moved some heavy elements' by next to nothing, and Bi's in Bi₂Se₃ by over half."], "caution": "Some of these results are doubtful; see the notes after them.", "values": {"sites": {"Zr": {"Vzz_1e21_V_per_m2": 3.48, "asymmetry": 0.37, "isotope": "91Zr", "quadrupole_coupling_size_MHz": 14.8, "highest_NQR_line_MHz": 4.33}, "Bi1": {"Vzz_1e21_V_per_m2": 84.0, "asymmetry": 0.21, "Vzz_axis": "along c", "isotope": "209Bi", "quadrupole_coupling_size_MHz": 857, "highest_NQR_line_MHz": 142}, "Bi2": {"Vzz_1e21_V_per_m2": -37.8, "asymmetry": 0.68, "Vzz_axis": "along c", "isotope": "209Bi", "quadrupole_coupling_size_MHz": 386, "highest_NQR_line_MHz": 61.8}}}, "structure": {"cell": {"a": 4.102, "b": 10.854, "c": 9.984}, "sites": [["Zr", "4c", 0, 0.2277, 0.25], ["Bi", "4c", 0, 0.9362, 0.25], ["Bi", "8f", 0, 0.3612, 0.5289]], "relaxed_in": "r²SCAN+rVV10", "starting_structure": "a calculated one from the Alexandria database"}, "ground_state": {"method": "r²SCAN+rVV10", "program": "dft", "energy_above_hull_meV_per_atom": 53, "magnetic_order": "none"}, "notes_on_the_results": {"notes": ["By Löwdin's projections, Bi1's p orbital along the axis of Vzz holds 0.91 electrons, and the two across it 1.21 each on average; Bi2's p orbital along the axis of Vzz holds 1.20 electrons, and the two across it 1.03 each on average. These counts move charge from anions to cations, so they compare only between sites with like neighbours, and to about 0.03 electron. In our tests such counts followed large changes of a gradient, but not always those of about 10%.", "At Zr, a coarser mesh of k-points may change the gradient by up to a quarter, or by 0.04 × 10²¹ V/m² where it is small.", "The remaining notes are on the crystal's structure and ground state.", "Spin–orbit coupling takes the ground state's density of states at the Fermi level from 0.44 to 0.58 per eV per atom."]}, "run_times": {"this_property": ["r²SCAN+rVV10 single point with electric field gradients, 2 runs (8 atoms, 800 eV cutoff): 36 s (864 k-points) and 60 s (1,800 k-points) on 16 vCPUs (AMD EPYC).", "r²SCAN+rVV10 single point (8 atoms, 432 k-points): 11 s on 16 vCPUs (AMD EPYC).", "Together these used 29 vCPU-minutes."]}}